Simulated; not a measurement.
{"formula": "NiRhCu6", "space_group": "P4/mmm", "property": "Bader charges", "method": {"name": "r²SCAN, with Bader's analysis of the density", "program": "our DFT code", "known_error": "In our tests on over 100 crystals, our DFT code's and VASP's mean charges of an element differed by 0.01 e in the median, and by about 0.3 e at most, in perchlorates, where our DFT code's match a calculation with all the electrons."}, "notes": ["Sites are numbered by element in the order of the structure's list, and are given only where an element's atoms differ by 0.05 e or more.", "A Bader charge is not an oxidation state: in a salt it's usually smaller, and in an alloy it also counts how the atoms share the space.", "Our own script averages the atoms' charges, and gives any maximum of the density on a bond between two like atoms of a non-metal or metalloid to those atoms.", "Electrons between the atoms, as in an electride, count as an atom's unless the density has a maximum there."], "structure": {"cell": {"a": 3.603, "c": 7.173}, "sites": [["Ni", "1a", 0, 0, 0], ["Rh", "1b", 0, 0, 0.5], ["Cu", "1c", 0.5, 0.5, 0], ["Cu", "1d", 0.5, 0.5, 0.5], ["Cu", "4i", 0, 0.5, 0.241]], "relaxed_in": "r²SCAN", "starting_structure": "a calculated one from the Alexandria database"}, "values": {"mean_charges_e": {"Ni": -0.07, "Rh": -0.39, "Cu": 0.08}, "charges_of_unlike_sites_e": {"Cu1": 0.03, "Cu2": 0.13, "Cu3": 0.07}, "mean_basin_volumes_Å3": {"Ni": 11.5, "Rh": 15.4, "Cu": 11.0}}, "ground_state": {"method": "r²SCAN", "program": "our DFT code", "energy_above_hull_meV_per_atom": 43, "magnetic_order": "none"}, "run_times": {"this_property": ["Our DFT code, r²SCAN single point with Bader charges (8 atoms, 968 k-points): 58 s on 4 vCPUs (Intel Xeon)."]}}